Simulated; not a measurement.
{"formula": "Nd3VO4Se3", "space_group": "Pm", "property": "relaxed structure and formation energy", "method": {"name": "r²SCAN", "program": "our DFT code", "known_error": "On compounds of trivalent lanthanides with 4f in the core in our tests, it missed measured volumes by 1.5% and five formation enthalpies by 0.1 eV per atom on average. Its competing phases and elements may have used any of our builds. Put on one zero, their energies agreed within 0.13 meV per atom in nine of ten, but about one magnetic run in fifty ended in another state."}, "notes": ["A learned potential took the relaxation's first steps, and DFT finished it. No distortion of lower symmetry was looked for, except any that an order of spins or orbitals brings, so the crystal may be unstable against one.", "The hull is built from a list of measured and predicted phases of these elements, in the same method. Most of those were relaxed by a learned potential and then loosely by DFT, which in a few left the potential's cell as it was.", "A label such as Nd1 counts that element's sites, in the structure's order.", "Our list of phases has no other structure of this formula, so none was compared.", "Nd is calculated as trivalent, with its 4f electrons held in the core, so their moment and levels are left out. Its PAW file is pslibrary's, regenerated with an added f projector that was set by agreement with VASP.", "Holding 4f in the core leaves false steps in formation energy from one lanthanide to the next. In our tests against measurement, and relative to La₂O₃, the sesquioxides in plain r²SCAN are bound too weakly by 0.4 eV for each Pr, 0.25 for Nd and 0.1 for Sm, and too strongly by up to 0.1 for Tb to Er and 0.2 for Tm. Gd's and Lu's, with 4f in the valence, are 0.15 and 0.2 too weak on that scale. The steps are smaller in alloys. The energy above the hull mostly cancels these steps. A frozen 4f shell overstates the lanthanides' contraction. In our r²SCAN tests against measured cells, insulators' volumes were typically 2% too large with Pr or Nd and 1 to 2% too small with Dy to Tm, against 0.5% too large with Y, La or Lu.", "r²SCAN can choose the wrong magnetic order, or give one to a crystal that really has none."], "caution": "Some of these results are doubtful; see the notes after them.", "values": {"formation_energy_eV_per_atom": -2.645, "energy_above_hull_meV_per_atom": 135, "band_gap_eV": 0.76, "gap_is_direct": false, "least_direct_gap_eV": 0.8, "density_g_per_cm3": 6.13, "volume_Å3_per_atom": 19.31, "magnetic_order_without_4f_moments": "ferromagnetic", "kind_of_order_is_decided_in_this_method": false, "net_moment_without_4f_moments_μB_per_formula_unit": 2.0, "dimensions_of_bonding": 3, "is_polar": true, "nearest_neighbours_Å": {"V–O": 1.98, "Nd–O": 2.34, "Se–Se": 2.48, "V–Se": 2.49}, "neighbours": {"Nd1": "4 O (1 at 2.37, 1 at 2.40 and 2 at 2.47 Å) and 4 Se (2 at 3.05 and 2 at 3.14 Å)", "Nd2": "4 O (1 at 2.34, 1 at 2.35 and 2 at 2.36 Å) and 3 Se (1 at 3.01, 1 at 3.10 and 1 at 3.15 Å)", "V": "4 O (2 at 1.98, 1 at 2.01 and 1 at 2.20 Å) and 1 Se at 2.49 Å [distorted VO₄Se square pyramid]", "O1": "4 Nd (2 at 2.36, 1 at 2.37 and 1 at 2.40 Å)", "O2": "2 V at 2.01 and 2.20 Å and 2 Nd at 2.34 Å", "O3": "1 V at 1.98 Å and 3 Nd (1 at 2.35, 1 at 2.36 and 1 at 2.47 Å)", "Se1": "1 V at 2.49 Å and 2 Nd at 3.01 Å", "Se2": "1 Se at 2.48 Å and 4 Nd at 3.05 to 3.15 Å"}, "shortest_distances_of_other_pairs_Å": {"Nd–V": 3.34, "Nd–Nd": 3.68}, "lowest_mixture_of_other_formulas": [{"formula": "NdVO4", "space_group": "I4_1/amd", "share_of_atoms": 0.545, "formation_energy_eV_per_atom": -3.252, "structure_is_from": "the Materials Project"}, {"formula": "Nd2Se3", "space_group": "Pnma", "share_of_atoms": 0.455, "formation_energy_eV_per_atom": -2.213, "structure_is_by_analogy": true}], "energy_above_that_mixture_meV_per_atom": 135}, "structure": {"cell": {"a": 4.048, "b": 8.251, "c": 6.637, "beta": 106.63}, "sites": [["Nd", "1a", 0, 0, 0], ["Nd", "2c", 0.3351, 0.2635, 0.6563], ["V", "1b", 0.9855, 0.5, 0.9497], ["O", "1a", 0.4035, 0, 0.802], ["O", "1b", 0.4187, 0.5, 0.8595], ["O", "2c", 0.9217, 0.2741, 0.8444], ["Se", "1b", 0.9683, 0.5, 0.3217], ["Se", "2c", 0.6642, 0.1505, 0.3118]], "relaxed_in": "r²SCAN", "before_relaxation": {"source": "a calculated one from the Open Quantum Materials Database", "space_group": "Amm2", "cell": {"a": 8.399, "b": 3.903, "c": 12.554}, "sites": [["Nd", "2a", 0, 0, 0], ["Nd", "4c", 0.2648, 0, 0.3256], ["V", "2b", 0.5, 0, 0.9908], ["O", "2a", 0, 0, 0.3949], ["O", "2b", 0.5, 0, 0.4166], ["O", "4c", 0.2725, 0, 0.9308], ["Se", "2b", 0.5, 0, 0.6595], ["Se", "4c", 0.1529, 0, 0.6555]]}}, "notes_on_the_results": {"notes": ["Another state ties with parallel spins, which are shown by convention.", "The crystal's relaxation began in space group Amm2 with 11 atoms in the primitive cell, and didn't keep that symmetry.", "Through its 4 O and 4 Se, Nd1 shares faces with 2 Nd, edges with 6 Nd, and corners with 4 Nd and 2 V. Through its 4 O and 3 Se, Nd2 shares edges with 6 Nd and 2 V, and corners with 3 Nd and 1 V. Through its 4 O and 1 Se, V shares edges with 4 Nd, and corners with 4 Nd and 2 V (V–O–V 148°).", "The formation energy is relative to double hcp Nd, bcc V, O₂ molecules and trigonal Se.", "The magnetic order is undecided, since the lowest states are too close to rank with confidence.", "The band gap is indirect, from the zone-boundary point k = (0.5, 0.5, −0.5) to the zone-boundary point k = (0.5, 0, 0). Both edges of the gap belong to the majority spin. The least direct gap within one spin lies at the zone-boundary point k = (0.5, 0, 0). Here k is in the reciprocal axes of the conventional cell.", "Without a U, the gap in r²SCAN of a compound with moments on an open d shell can be several times too narrow."]}, "run_times": {"relaxation_and_ground_state": ["The learned potential PET-OMat, first guess at the structure, which DFT may not use (11 atoms): 8 s on 4 vCPUs (Intel Xeon).", "Our DFT code, r²SCAN single point, 10 runs: from 9 s (11 atoms, 81 k-points, light settings) to 56 s (11 atoms, 192 k-points, spin-polarised, light settings) on 4 vCPUs (Intel Xeon), summing to 5.2 min.", "Our DFT code, r²SCAN single point, 13 runs (spin-polarised): from 10 s (11 atoms, 300 k-points) to 43 s (22 atoms, 90 k-points) on 16 vCPUs, summing to 5.7 min.", "Our DFT code, r²SCAN relaxation, 5 runs (spin-polarised): from 28 s (22 atoms, 48 k-points, 6 steps) to 8.8 min (22 atoms, 150 k-points, 13 steps) on 16 vCPUs, summing to 12 min.", "Our DFT code, r²SCAN single point with band energies, 2 runs (11 atoms, 216 k-points, spin-polarised): 22 s (bands at 195 k-points) and 32 s (bands at 21 k-points) on 16 vCPUs.", "Together these used 5.2 vCPU-hours."]}}